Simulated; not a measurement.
{"formula": "Sc3CoAl3Sn2", "space_group": "P-62m", "property": "orbital make-up of the electronic states", "method": {"name": "r²SCAN, with Löwdin's projections of the states", "program": "our DFT code", "known_error": "In our tests on 61 crystals, our DFT code and VASP agreed within 0.05 eV on a centre and 1 point on a share nine times in ten, but another choice of orbitals often changes a share by 10 to 60% of itself, and typically moves a centre by 0.1 eV, or by 0.3 for an early metal's d and 0.7 for a metal's p."}, "notes": ["Our DFT code projects the states on free atoms' orbitals, made orthogonal by Löwdin's method, and our own script averages over energy, so counts and shares are approximate.", "A shell's centre is the mean energy of the middle 80% of its filled states, over all its element's atoms, and its marks are the means around their 10% and 90% points. Its count includes its share of the bonds, so a formally empty shell has one too.", "Energies are from the Fermi level, and states are counted down to −12 eV, or −17 for Sc 3d, Al 3p, Sn 5s and Sn 5p. A shell may have gaps between its marks, so its centre is a mean and needn't be a level. Weight in a distant band can pull a mark far out, and the centre too.", "Densities of states are of both spins, and are converged to about 5%, except beside narrow peaks and in dips. Those at the Fermi level are averaged over about 0.1 eV, so beside a steep edge they take in its tail.", "The rest of the states lies in shells that aren't named, such as most elements' outer s, or in no orbital, as between the atoms. Most metals' empty p shells aren't projected on, so their neighbours' counts and shares take in part of that weight.", "The d shell of Sc is wide enough to take in part of the neighbours' states, so its weight in the filled states and at the Fermi level can be too high.", "These states are calculated without spin–orbit coupling, which would split Sn 5p.", "The remaining notes are on the crystal's structure and ground state.", "r²SCAN puts the magnetic metals Cr, Fe and Co too low in energy beside many of their compounds, so one that has been made can seem unstable, most of all where that element is among its competing phases."], "values": {"filled_shells": {"Sc 3d": {"electrons_per_atom": 1.9, "centre_eV": -2.09, "lower_mark_eV": -5.6, "upper_mark_eV": -0.5}, "Co 3d": {"electrons_per_atom": 8.0, "centre_eV": -1.9, "lower_mark_eV": -3.0, "upper_mark_eV": -1.2}, "Al 3p": {"electrons_per_atom": 2.4, "centre_eV": -3.7, "lower_mark_eV": -8.2, "upper_mark_eV": -1.1}, "Sn 5s": {"electrons_per_atom": 1.3, "centre_eV": -8.29, "lower_mark_eV": -9.9, "upper_mark_eV": -4.0}, "Sn 5p": {"electrons_per_atom": 3.2, "centre_eV": -3.1, "lower_mark_eV": -6.1, "upper_mark_eV": -1.2}}, "states_at_the_fermi_level_per_eV_per_atom": 0.32, "mean_states_per_eV_per_atom_in_ranges_from_the_fermi_level": {"−1.5 to 0 eV": 0.49, "−0.3 to 0 eV": 0.27, "0 to 0.3 eV": 0.49, "0 to 1.5 eV": 0.6}, "shares_at_the_fermi_level_percent": {"Sc 3d": 55, "Co 3d": 16, "Al 3p": 14, "Sn 5p": 7, "Sn 5s": 1, "the rest": 8}, "states_at_the_fermi_level_per_eV_per_atom_of_its_element": {"Sc 3d": 0.53, "Co 3d": 0.47, "Al 3p": 0.13, "Sn 5s": 0.009, "Sn 5p": 0.097}}, "structure": {"cell": {"a": 6.963, "c": 4.064}, "sites": [["Sc", "3f", 0.3777, 0, 0], ["Co", "1a", 0, 0, 0], ["Al", "3g", 0.7793, 0, 0.5], ["Sn", "2d", "1/3", "2/3", 0.5]], "relaxed_in": "r²SCAN", "starting_structure": "a calculated one from the Alexandria database"}, "ground_state": {"method": "r²SCAN", "program": "our DFT code", "energy_above_hull_meV_per_atom": 39, "magnetic_order": "none"}, "notes_on_the_results": {"notes": ["Within 1.5 eV of the Fermi level the density of states, per eV and atom and averaged over about 0.1 eV, is highest (1.20) at −1.20 eV. It stays above half of that from −2.68 to −0.98 eV, which reaches beyond those 1.5 eV. Within 1.5 eV of the Fermi level it is lowest (0.17) at −0.40 eV."]}, "run_times": {"this_property": ["Our DFT code, r²SCAN single point with density of states (9 atoms, 324 k-points, 1,936-point k-mesh for the density of states): 19 s on 16 vCPUs (Intel Xeon)."]}}